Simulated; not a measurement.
{"formula": "Cs4K2CuSi2O8", "space_group": "P4_2/mnm", "property": "shifts of the vibrations at Γ with pressure", "method": {"name": "harmonic modes at Γ, from force constants by displacements in r²SCAN, in cells with 2% less and more volume, with the shape and atoms relaxed, in the same magnetic order", "program": "The DFT code, with our own scripts for the modes and their slopes", "known_error": "We haven't tested a magnet's slopes against measurement, but in 14 insulators without moments, half of 62 measured slopes, all under 10 cm⁻¹ per GPa, were met within 0.4."}, "notes": ["A Grüneisen parameter is −d ln ν/d ln V, and a slope is that times the frequency over the bulk modulus, both at zero pressure and 0 K.", "Under 50 cm⁻¹ neither a Grüneisen parameter nor a slope counts as a value, since a small error in the forces can change them much.", "In our tests, two codes' Grüneisen parameters differed by up to 0.15 for lines above 170 cm⁻¹, and mostly by up to 0.4 for those from 90 to 150, and none under 90 was compared. For a line near 90 cm⁻¹ that pressure softens fast, they were −5.9 and −4.4.", "Polar modes are taken at their transverse frequencies.", "The remaining notes are on the crystal's structure and ground state.", "r²SCAN can choose the wrong magnetic order, or give one to a crystal that really has none."], "caution": "The crystal's structure or ground state is in some doubt; see the notes after the results.", "structure": {"cell": {"a": 10.468, "c": 6.105}, "sites": [["Cs", "8i", 0.1382, 0.6143, 0], ["K", "4f", 0.3973, 0.3973, 0], ["Cu", "2a", 0, 0, 0], ["Si", "4f", 0.1756, 0.1756, 0], ["O", "8i", 0.1477, 0.3285, 0], ["O", "8j", 0.1015, 0.1015, 0.207]], "relaxed_in": "r²SCAN", "starting_structure": "a measured one from the Crystallography Open Database"}, "values": {"highest_mode_slope_cm-1_per_GPa": 7.9, "highest_mode_gruneisen_parameter": 0.34, "least_gruneisen_parameter_of_modes_from_50_cm-1": -0.7, "modes": [{"frequency_cm-1": 35, "symmetry": "A2g", "allowed_in": "neither Raman nor infrared", "gruneisen_parameter": null, "slope_cm-1_per_GPa": null, "kinetic_energy_and_motion": "Cs 96%"}, {"frequency_cm-1": 42, "symmetry": "B1g", "allowed_in": "Raman", "gruneisen_parameter": null, "slope_cm-1_per_GPa": null, "kinetic_energy_and_motion": "Cs 84%"}, {"frequency_cm-1": 44, "symmetry": "Eg", "allowed_in": "Raman", "gruneisen_parameter": null, "slope_cm-1_per_GPa": null, "kinetic_energy_and_motion": "Cs 76%, O 17%"}, {"frequency_cm-1": 44, "symmetry": "A1u", "allowed_in": "neither Raman nor infrared", "gruneisen_parameter": null, "slope_cm-1_per_GPa": null, "kinetic_energy_and_motion": "Cs 94%"}, {"frequency_cm-1": 50, "symmetry": "Eu", "allowed_in": "infrared", "gruneisen_parameter": null, "slope_cm-1_per_GPa": null, "kinetic_energy_and_motion": "Cs 95%"}, {"frequency_cm-1": 50, "symmetry": "A1g", "allowed_in": "Raman", "gruneisen_parameter": null, "slope_cm-1_per_GPa": null, "kinetic_energy_and_motion": "Cs 100%"}, {"frequency_cm-1": 57, "symmetry": "Eg", "allowed_in": "Raman", "gruneisen_parameter": 0.9, "slope_cm-1_per_GPa": 1.2, "kinetic_energy_and_motion": "Cs 90%"}, {"frequency_cm-1": 58, "symmetry": "Eu", "allowed_in": "infrared", "gruneisen_parameter": 2.1, "slope_cm-1_per_GPa": 3.0, "kinetic_energy_and_motion": "Cs 76%"}, {"frequency_cm-1": 61, "symmetry": "B1u", "allowed_in": "neither Raman nor infrared", "gruneisen_parameter": -0.7, "slope_cm-1_per_GPa": -1.1, "kinetic_energy_and_motion": "Cs 30%, O 23%, Cu 22%"}, {"frequency_cm-1": 61, "symmetry": "B1g", "allowed_in": "Raman", "gruneisen_parameter": 1.6, "slope_cm-1_per_GPa": 2.4, "kinetic_energy_and_motion": "Cs 90%"}, {"frequency_cm-1": 69, "symmetry": "Eu", "allowed_in": "infrared", "gruneisen_parameter": 2.7, "slope_cm-1_per_GPa": 4.5, "kinetic_energy_and_motion": "Cs 53%, Cu 21%, O 17%"}, {"frequency_cm-1": 71, "symmetry": "B2g", "allowed_in": "Raman", "gruneisen_parameter": 1.9, "slope_cm-1_per_GPa": 3.3, "kinetic_energy_and_motion": "Cs 100%"}, {"frequency_cm-1": 73, "symmetry": "B2u", "allowed_in": "neither Raman nor infrared", "gruneisen_parameter": 0.3, "slope_cm-1_per_GPa": 0.6, "kinetic_energy_and_motion": "Cs 82%, O 18%"}, {"frequency_cm-1": 80, "symmetry": "A2u", "allowed_in": "infrared", "gruneisen_parameter": 2.2, "slope_cm-1_per_GPa": 4.4, "kinetic_energy_and_motion": "Cs 34%, K 27%, Cu 22%"}, {"frequency_cm-1": 81, "symmetry": "A2g", "allowed_in": "neither Raman nor infrared", "gruneisen_parameter": 1.7, "slope_cm-1_per_GPa": 3.3, "kinetic_energy_and_motion": "Cs 98%"}, {"frequency_cm-1": 82, "symmetry": "Eu", "allowed_in": "infrared", "gruneisen_parameter": 1.9, "slope_cm-1_per_GPa": 3.8, "kinetic_energy_and_motion": "Cs 96%"}, {"frequency_cm-1": 82, "symmetry": "B1u", "allowed_in": "neither Raman nor infrared", "gruneisen_parameter": 2.0, "slope_cm-1_per_GPa": 4.1, "kinetic_energy_and_motion": "Cs 61%, K 24%"}, {"frequency_cm-1": 100, "symmetry": "B2g", "allowed_in": "Raman", "gruneisen_parameter": 2.0, "slope_cm-1_per_GPa": 4.9, "kinetic_energy_and_motion": "Cs 99%"}, {"frequency_cm-1": 102, "symmetry": "Eu", "allowed_in": "infrared", "gruneisen_parameter": 1.3, "slope_cm-1_per_GPa": 3.3, "kinetic_energy_and_motion": "Cu 42%, O 32%"}, {"frequency_cm-1": 103, "symmetry": "Eg", "allowed_in": "Raman", "gruneisen_parameter": 1.2, "slope_cm-1_per_GPa": 3.0, "kinetic_energy_and_motion": "O 65%, Cs 20%; turns SiO₄ groups"}, {"frequency_cm-1": 105, "symmetry": "A1g", "allowed_in": "Raman", "gruneisen_parameter": 1.9, "slope_cm-1_per_GPa": 4.9, "kinetic_energy_and_motion": "Cs 100%"}, {"frequency_cm-1": 106, "symmetry": "B1g", "allowed_in": "Raman", "gruneisen_parameter": 1.4, "slope_cm-1_per_GPa": 3.7, "kinetic_energy_and_motion": "O 53%, Si 19%, Cs 19%; shifts SiO₄ groups"}, {"frequency_cm-1": 110, "symmetry": "B2u", "allowed_in": "neither Raman nor infrared", "gruneisen_parameter": 2.1, "slope_cm-1_per_GPa": 5.7, "kinetic_energy_and_motion": "O 82%, Cs 18%; turns SiO₄ groups"}, {"frequency_cm-1": 118, "symmetry": "A1u", "allowed_in": "neither Raman nor infrared", "gruneisen_parameter": 1.6, "slope_cm-1_per_GPa": 4.4, "kinetic_energy_and_motion": "O 95%; turns SiO₄ groups"}, {"frequency_cm-1": 118, "symmetry": "Eg", "allowed_in": "Raman", "gruneisen_parameter": 3.1, "slope_cm-1_per_GPa": 9.0, "kinetic_energy_and_motion": "K 77%, O 21%"}, {"frequency_cm-1": 119, "symmetry": "A2g", "allowed_in": "neither Raman nor infrared", "gruneisen_parameter": 0.0, "slope_cm-1_per_GPa": 0.0, "kinetic_energy_and_motion": "K 70%, O 28%"}, {"frequency_cm-1": 130, "symmetry": "B1g", "allowed_in": "Raman", "gruneisen_parameter": 1.4, "slope_cm-1_per_GPa": 4.3, "kinetic_energy_and_motion": "K 66%, O 28%"}, {"frequency_cm-1": 134, "symmetry": "Eg", "allowed_in": "Raman", "gruneisen_parameter": 2.3, "slope_cm-1_per_GPa": 7.4, "kinetic_energy_and_motion": "O 62%, Si 21%; shifts SiO₄ groups"}, {"frequency_cm-1": 135, "symmetry": "A2g", "allowed_in": "neither Raman nor infrared", "gruneisen_parameter": 1.6, "slope_cm-1_per_GPa": 5.2, "kinetic_energy_and_motion": "O 64%, Si 26%; shifts SiO₄ groups"}, {"frequency_cm-1": 147, "symmetry": "B1u", "allowed_in": "neither Raman nor infrared", "gruneisen_parameter": 2.8, "slope_cm-1_per_GPa": 10.0, "kinetic_energy_and_motion": "K 46%, O 32%"}, {"frequency_cm-1": 147, "symmetry": "Eu", "allowed_in": "infrared", "gruneisen_parameter": 1.4, "slope_cm-1_per_GPa": 5.1, "kinetic_energy_and_motion": "K 64%, O 18%"}, {"frequency_cm-1": 152, "symmetry": "A2u", "allowed_in": "infrared", "gruneisen_parameter": 1.5, "slope_cm-1_per_GPa": 5.6, "kinetic_energy_and_motion": "K 57%, Cu 28%"}, {"frequency_cm-1": 157, "symmetry": "Eu", "allowed_in": "infrared", "gruneisen_parameter": 2.3, "slope_cm-1_per_GPa": 8.9, "kinetic_energy_and_motion": "K 52%, Cu 20%, O 20%"}, {"frequency_cm-1": 158, "symmetry": "A2u", "allowed_in": "infrared", "gruneisen_parameter": 1.5, "slope_cm-1_per_GPa": 5.8, "kinetic_energy_and_motion": "O 66%"}, {"frequency_cm-1": 163, "symmetry": "Eu", "allowed_in": "infrared", "gruneisen_parameter": 2.6, "slope_cm-1_per_GPa": 10.5, "kinetic_energy_and_motion": "K 46%, O 35%"}, {"frequency_cm-1": 164, "symmetry": "B1u", "allowed_in": "neither Raman nor infrared", "gruneisen_parameter": 0.6, "slope_cm-1_per_GPa": 2.5, "kinetic_energy_and_motion": "O 48%, Cu 31%"}, {"frequency_cm-1": 179, "symmetry": "B1g", "allowed_in": "Raman", "gruneisen_parameter": 2.79, "slope_cm-1_per_GPa": 12.2, "kinetic_energy_and_motion": "O 78%, K 15%; turns SiO₄ groups"}, {"frequency_cm-1": 181, "symmetry": "A1g", "allowed_in": "Raman", "gruneisen_parameter": 1.37, "slope_cm-1_per_GPa": 6.0, "kinetic_energy_and_motion": "K 69%, O 21%"}, {"frequency_cm-1": 185, "symmetry": "A2g", "allowed_in": "neither Raman nor infrared", "gruneisen_parameter": 2.65, "slope_cm-1_per_GPa": 12.0, "kinetic_energy_and_motion": "O 71%, K 20%; turns SiO₄ groups"}, {"frequency_cm-1": 191, "symmetry": "B2g", "allowed_in": "Raman", "gruneisen_parameter": 1.95, "slope_cm-1_per_GPa": 9.1, "kinetic_energy_and_motion": "K 78%, O 15%"}, {"frequency_cm-1": 207, "symmetry": "Eu", "allowed_in": "infrared", "gruneisen_parameter": 0.87, "slope_cm-1_per_GPa": 4.4, "kinetic_energy_and_motion": "O 65%, Cu 27%; turns SiO₄ groups"}, {"frequency_cm-1": 247, "symmetry": "A1g", "allowed_in": "Raman", "gruneisen_parameter": 2.02, "slope_cm-1_per_GPa": 12.2, "kinetic_energy_and_motion": "O 51%, K 31%, Si 18%; shifts SiO₄ groups"}, {"frequency_cm-1": 249, "symmetry": "Eg", "allowed_in": "Raman", "gruneisen_parameter": 1.07, "slope_cm-1_per_GPa": 6.5, "kinetic_energy_and_motion": "O 91%; turns SiO₄ groups"}, {"frequency_cm-1": 261, "symmetry": "B2g", "allowed_in": "Raman", "gruneisen_parameter": 1.38, "slope_cm-1_per_GPa": 8.8, "kinetic_energy_and_motion": "O 52%, Si 26%, K 21%; shifts SiO₄ groups"}, {"frequency_cm-1": 294, "symmetry": "Eg", "allowed_in": "Raman", "gruneisen_parameter": 0.31, "slope_cm-1_per_GPa": 2.2, "kinetic_energy_and_motion": "O 100%; bends SiO₄ groups"}, {"frequency_cm-1": 295, "symmetry": "A1u", "allowed_in": "neither Raman nor infrared", "gruneisen_parameter": 0.31, "slope_cm-1_per_GPa": 2.2, "kinetic_energy_and_motion": "O 100%; bends SiO₄ groups"}, {"frequency_cm-1": 299, "symmetry": "B2u", "allowed_in": "neither Raman nor infrared", "gruneisen_parameter": 0.29, "slope_cm-1_per_GPa": 2.1, "kinetic_energy_and_motion": "O 100%; bends SiO₄ groups"}, {"frequency_cm-1": 319, "symmetry": "Eu", "allowed_in": "infrared", "gruneisen_parameter": 0.69, "slope_cm-1_per_GPa": 5.3, "kinetic_energy_and_motion": "O 54%, Cu 39%"}, {"frequency_cm-1": 351, "symmetry": "A2u", "allowed_in": "infrared", "gruneisen_parameter": 0.61, "slope_cm-1_per_GPa": 5.2, "kinetic_energy_and_motion": "O 54%, Cu 28%, Si 19%; stretches Cu–O"}, {"frequency_cm-1": 352, "symmetry": "B1u", "allowed_in": "neither Raman nor infrared", "gruneisen_parameter": 0.62, "slope_cm-1_per_GPa": 5.3, "kinetic_energy_and_motion": "O 55%, Cu 27%, Si 18%; stretches Cu–O"}, {"frequency_cm-1": 439, "symmetry": "B2g", "allowed_in": "Raman", "gruneisen_parameter": 0.47, "slope_cm-1_per_GPa": 5.1, "kinetic_energy_and_motion": "O 89%; bends SiO₄ groups"}, {"frequency_cm-1": 444, "symmetry": "A1g", "allowed_in": "Raman", "gruneisen_parameter": 0.49, "slope_cm-1_per_GPa": 5.3, "kinetic_energy_and_motion": "O 85%, Si 15%; bends SiO₄ groups"}, {"frequency_cm-1": 452, "symmetry": "B1g", "allowed_in": "Raman", "gruneisen_parameter": 0.16, "slope_cm-1_per_GPa": 1.8, "kinetic_energy_and_motion": "O 77%, Si 23%; bends SiO₄ groups"}, {"frequency_cm-1": 456, "symmetry": "A2g", "allowed_in": "neither Raman nor infrared", "gruneisen_parameter": 0.22, "slope_cm-1_per_GPa": 2.4, "kinetic_energy_and_motion": "O 81%, Si 19%; bends SiO₄ groups"}, {"frequency_cm-1": 461, "symmetry": "Eu", "allowed_in": "infrared", "gruneisen_parameter": 0.32, "slope_cm-1_per_GPa": 3.6, "kinetic_energy_and_motion": "O 70%, Si 18%; bends SiO₄ groups"}, {"frequency_cm-1": 463, "symmetry": "Eu", "allowed_in": "infrared", "gruneisen_parameter": 0.37, "slope_cm-1_per_GPa": 4.2, "kinetic_energy_and_motion": "O 76%; bends SiO₄ groups"}, {"frequency_cm-1": 472, "symmetry": "Eg", "allowed_in": "Raman", "gruneisen_parameter": 0.21, "slope_cm-1_per_GPa": 2.4, "kinetic_energy_and_motion": "O 80%, Si 20%; bends SiO₄ groups"}, {"frequency_cm-1": 503, "symmetry": "A2u", "allowed_in": "infrared", "gruneisen_parameter": 0.32, "slope_cm-1_per_GPa": 3.9, "kinetic_energy_and_motion": "O 80%; bends SiO₄ groups"}, {"frequency_cm-1": 503, "symmetry": "B1u", "allowed_in": "neither Raman nor infrared", "gruneisen_parameter": 0.31, "slope_cm-1_per_GPa": 3.9, "kinetic_energy_and_motion": "O 80%; bends SiO₄ groups"}, {"frequency_cm-1": 527, "symmetry": "Eu", "allowed_in": "infrared", "gruneisen_parameter": 0.32, "slope_cm-1_per_GPa": 4.2, "kinetic_energy_and_motion": "O 81%, Si 15%; bends SiO₄ groups"}, {"frequency_cm-1": 561, "symmetry": "A1g", "allowed_in": "Raman", "gruneisen_parameter": 0.31, "slope_cm-1_per_GPa": 4.2, "kinetic_energy_and_motion": "O 91%; bends SiO₄ groups"}, {"frequency_cm-1": 568, "symmetry": "B2g", "allowed_in": "Raman", "gruneisen_parameter": 0.33, "slope_cm-1_per_GPa": 4.6, "kinetic_energy_and_motion": "O 92%; bends SiO₄ groups"}, {"frequency_cm-1": 777, "symmetry": "Eg", "allowed_in": "Raman", "gruneisen_parameter": 0.43, "slope_cm-1_per_GPa": 8.1, "kinetic_energy_and_motion": "O 55%, Si 45%; stretches Si–O antisymmetrically"}, {"frequency_cm-1": 783, "symmetry": "Eu", "allowed_in": "infrared", "gruneisen_parameter": 0.36, "slope_cm-1_per_GPa": 6.9, "kinetic_energy_and_motion": "O 97%; stretches Si–O symmetrically"}, {"frequency_cm-1": 787, "symmetry": "A1g", "allowed_in": "Raman", "gruneisen_parameter": 0.35, "slope_cm-1_per_GPa": 6.8, "kinetic_energy_and_motion": "O 98%; stretches Si–O symmetrically"}, {"frequency_cm-1": 790, "symmetry": "B2g", "allowed_in": "Raman", "gruneisen_parameter": 0.36, "slope_cm-1_per_GPa": 7.0, "kinetic_energy_and_motion": "O 99%; stretches Si–O symmetrically"}, {"frequency_cm-1": 792, "symmetry": "A2u", "allowed_in": "infrared", "gruneisen_parameter": 0.4, "slope_cm-1_per_GPa": 7.8, "kinetic_energy_and_motion": "O 57%, Si 42%; stretches Si–O antisymmetrically"}, {"frequency_cm-1": 793, "symmetry": "B1u", "allowed_in": "neither Raman nor infrared", "gruneisen_parameter": 0.4, "slope_cm-1_per_GPa": 7.8, "kinetic_energy_and_motion": "O 57%, Si 42%; stretches Si–O antisymmetrically"}, {"frequency_cm-1": 890, "symmetry": "Eu", "allowed_in": "infrared", "gruneisen_parameter": 0.37, "slope_cm-1_per_GPa": 8.1, "kinetic_energy_and_motion": "O 55%, Si 45%; stretches Si–O antisymmetrically"}, {"frequency_cm-1": 910, "symmetry": "B1g", "allowed_in": "Raman", "gruneisen_parameter": 0.36, "slope_cm-1_per_GPa": 8.1, "kinetic_energy_and_motion": "O 53%, Si 47%; stretches Si–O antisymmetrically"}, {"frequency_cm-1": 912, "symmetry": "A1g", "allowed_in": "Raman", "gruneisen_parameter": 0.34, "slope_cm-1_per_GPa": 7.7, "kinetic_energy_and_motion": "O 54%, Si 46%; stretches Si–O antisymmetrically"}, {"frequency_cm-1": 915, "symmetry": "Eu", "allowed_in": "infrared", "gruneisen_parameter": 0.36, "slope_cm-1_per_GPa": 7.9, "kinetic_energy_and_motion": "O 53%, Si 47%; stretches Si–O antisymmetrically"}, {"frequency_cm-1": 935, "symmetry": "B2g", "allowed_in": "Raman", "gruneisen_parameter": 0.35, "slope_cm-1_per_GPa": 7.9, "kinetic_energy_and_motion": "O 53%, Si 47%; stretches Si–O antisymmetrically"}, {"frequency_cm-1": 952, "symmetry": "A2g", "allowed_in": "neither Raman nor infrared", "gruneisen_parameter": 0.34, "slope_cm-1_per_GPa": 7.9, "kinetic_energy_and_motion": "O 53%, Si 47%; stretches Si–O antisymmetrically"}], "bulk_modulus_GPa": 41, "percent_change_of_axes_for_1_percent_of_volume": {"a": 0.35, "c": 0.29}}, "ground_state": {"method": "r²SCAN", "program": "dft", "energy_above_hull_meV_per_atom": 0, "magnetic_order": "ferromagnetic", "kind_of_order_is_decided_in_this_method": false}, "notes_on_the_results": {"notes": ["A separate calculation of its harmonic spectrum, by frozen waves, found no imaginary mode at its own wavevectors.", "The remaining notes are on the crystal's structure and ground state.", "The magnetic order is undecided, since the lowest states are too close to rank with confidence.", "The gap depends on the order: in r²SCAN and on the same k-points, another state, with opposed spins and no net moment, has a gap that is 0.07 eV wider.", "Without a U, the gap in r²SCAN of a compound with moments on an open d shell can be several times too narrow."]}, "run_times": {"this_property": ["r²SCAN relaxation in a fixed cell, 5 runs (34 atoms, 54 k-points, spin-polarised): from 28 s (1 step) to 60 s (5 steps) on 16 vCPUs (AMD EPYC), summing to 3.5 min.", "r²SCAN finite-difference Γ-point phonons with their ground state, 3 runs (34 atoms, 24 k-points, spin-polarised): 7.9 to 11 min each on 16 vCPUs (Intel Xeon), summing to 27 min.", "Together these used 8.2 vCPU-hours."]}}